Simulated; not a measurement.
{"formula": "La5CoRe3O16", "space_group": "P-1", "property": "relaxed structure and formation energy", "method": {"name": "r²SCAN+U (U = 2.3 eV on Co)", "program": "dft", "known_error": "On oxides and halides with a U in our tests, it missed measured formation enthalpies by 0.03 eV per atom and volumes by 1% on average. Its competing phases and elements may have used any of our builds. Put on one zero, their energies agreed within 0.13 meV per atom in nine of ten, but about one magnetic run in fifty ended in another state."}, "notes": ["A learned potential took the relaxation's first steps, and DFT finished it. No distortion of lower symmetry was looked for, except any that an order of spins or orbitals brings, so the crystal may be unstable against one.", "The values with spin–orbit coupling rest on a further run, with no atom moved and the spins started along c. All the others leave it out.", "The hull is built from a list of measured and predicted phases of these elements, in the same method. Most of those were relaxed by a learned potential and then loosely by DFT, which in a few left the potential's cell as it was.", "The energies of the metals with a U, and of O₂, F₂ and Cl₂, each have a shift that is fitted to measured formation enthalpies.", "A label such as La1 counts that element's sites, in the structure's order.", "Our list of phases has no other structure of this formula, so none was compared.", "The magnetic orders were compared without spin–orbit coupling, which is strong on Re, and can change which is lowest.", "r²SCAN+U can choose the wrong magnetic order, or give one to a crystal that really has none."], "caution": "Some of these results are doubtful; see the notes after them.", "values": {"formation_energy_eV_per_atom": -2.871, "energy_above_hull_meV_per_atom": 12, "band_gap_eV": 0.46, "gap_is_direct": true, "least_direct_gap_eV": 0.46, "density_g_per_cm3": 8.05, "volume_Å3_per_atom": 12.94, "magnetic_order": "ferrimagnetic", "kind_of_order_is_decided_in_this_method": false, "net_moment_μB_per_formula_unit": 1.0, "formation_energy_with_spin_orbit_eV_per_atom": -2.865, "band_gap_with_spin_orbit_eV": 0.48, "dimensions_of_bonding": 3, "is_polar": false, "nearest_neighbours_Å": {"Re–O": 1.9, "Co–O": 2.08, "La–O": 2.4}, "neighbours": {"La1": "8 O at 2.41 to 2.59 Å [LaO₈ cube; 2 more O at 3.31 Å]", "La2": "12 O at 2.40 to 3.27 Å", "La3": "11 O at 2.42 to 3.24 Å [1 more O at 3.34 Å]", "Co": "6 O (2 at 2.08, 2 at 2.10 and 2 at 2.16 Å) [CoO₆ octahedron, angles 85 to 95°]", "Re1": "6 O (2 at 1.92, 2 at 1.96 and 2 at 2.03 Å) [ReO₆ octahedron]", "Re2": "6 O at 1.90 to 2.08 Å and 1 Re at 2.38 Å [ReO₆ octahedron, angles 80 to 107°]", "O1": "1 Re at 1.92 Å and 2 La at 2.45 and 2.51 Å", "O2": "1 Re at 1.96 Å, 1 Co at 2.16 Å (Re–O–Co 149°) and 3 La (1 at 2.42, 1 at 2.83 and 1 at 2.98 Å)", "O3, O4 and O6": "1 Re at 1.90 to 1.95 Å and 3 La at 2.41 to 2.68 Å", "O5": "1 Re at 2.03 Å, 1 Co at 2.08 Å (Re–O–Co 155°) and 4 La (2 at 2.52 to 2.54 and 2 at 3.15 to 3.23 Å)", "O7": "2 Re at 1.96 and 2.04 Å (73° apart) and 3 La (1 at 2.59, 1 at 3.03 and 1 at 3.09 Å)", "O8": "1 Re at 2.08 Å, 1 Co at 2.10 Å (Re–O–Co 148°) and 2 La at 2.40 and 2.45 Å"}, "shortest_distances_of_other_pairs_Å": {"La–Re": 3.42, "La–Co": 3.44, "La–La": 3.84, "Co–Re": 3.97}, "lowest_mixture_of_other_formulas": [{"formula": "La3Re2O10", "space_group": "C2/m", "share_of_atoms": 0.6, "formation_energy_eV_per_atom": -2.954, "structure_is_from": "the Materials Project"}, {"formula": "La2ReO5", "space_group": "I4/m", "share_of_atoms": 0.32, "formation_energy_eV_per_atom": -3.16, "structure_is_from": "the Materials Project"}, {"formula": "CoO", "space_group": "P6_3mc", "share_of_atoms": 0.08, "formation_energy_eV_per_atom": -1.233, "structure_is_from": "the Materials Project"}], "energy_above_that_mixture_meV_per_atom": 12}, "measured": ["Measured at an unlisted temperature: a = 5.648 Å, b = 5.649 Å, c = 10.182 Å, α = 93.69°, β = 93.34° and γ = 90.27° (Chi et al., Journal of Solid State Chemistry 170, 165, 2003; COD 1531154). The relaxed volume is the same. In the measured cell, the relaxed fractional coordinates put every atom within 0.08 Å of its measured place.", "Measured: saturation moment per atom 0.052 μB (powder, in a saturating field, 2 K, SQUID magnetization at 5 T).", "Measured: volume 12.95 Å³/atom (diffraction)."], "structure": {"cell": {"a": 5.644, "b": 5.649, "c": 10.184, "alpha": 93.53, "beta": 93.4, "gamma": 90.55}, "sites": [["La", "1a", 0, 0, 0], ["La", "2i", 0.0322, 0.5048, 0.7039], ["La", "2i", 0.4873, 0.9727, 0.3029], ["Co", "1h", 0.5, 0.5, 0.5], ["Re", "1b", 0, 0, 0.5], ["Re", "2i", 0.4448, 0.4436, 0.1046], ["O", "2i", 0.0708, 0.073, 0.6849], ["O", "2i", 0.1805, 0.2853, 0.4659], ["O", "2i", 0.2265, 0.2213, 0.1747], ["O", "2i", 0.229, 0.6956, 0.1341], ["O", "2i", 0.3018, 0.8084, 0.4973], ["O", "2i", 0.2968, 0.7648, 0.8659], ["O", "2i", 0.3104, 0.3055, 0.935], ["O", "2i", 0.4546, 0.4561, 0.7]], "relaxed_in": "r²SCAN+U (U = 2.3 eV on Co)", "before_relaxation": {"source": "a measured one from the Crystallography Open Database", "space_group": "P-1", "cell": {"a": 5.648, "b": 5.649, "c": 10.182, "alpha": 93.69, "beta": 93.34, "gamma": 90.27}, "sites": [["La", "1a", 0, 0, 0], ["La", "2i", 0.031, 0.503, 0.7], ["La", "2i", 0.481, 0.973, 0.3024], ["Co", "1h", 0.5, 0.5, 0.5], ["Re", "1b", 0, 0, 0.5], ["Re", "2i", 0.4425, 0.4445, 0.1044], ["O", "2i", 0.062, 0.082, 0.684], ["O", "2i", 0.188, 0.284, 0.466], ["O", "2i", 0.219, 0.221, 0.177], ["O", "2i", 0.225, 0.693, 0.133], ["O", "2i", 0.298, 0.812, 0.503], ["O", "2i", 0.301, 0.771, 0.867], ["O", "2i", 0.321, 0.305, 0.9338], ["O", "2i", 0.458, 0.462, 0.699]]}}, "notes_on_the_results": {"notes": ["Through its 8 O, La1 shares edges with 8 La and 2 Re, and corners with 6 Re. Through its 12 O, La2 shares faces with 5 La, 2 Co and 4 Re, edges with 2 La, and corners with 7 La and 1 Re. Through its 11 O, La3 shares faces with 4 La, 1 Co and 3 Re, edges with 3 La, 1 Co and 1 Re, and corners with 7 La and 1 Re. Through its 6 O, Co shares faces with 6 La, edges with 2 La, and corners with 6 Re. Through its 6 O, Re1 shares faces with 6 La, edges with 2 La, and corners with 4 Co. Through its 6 O, Re2 shares faces with 4 La, edges with 1 La and 1 Re, and corners with 5 La and 1 Co.", "The formation energy is relative to double hcp La, Co's fitted energy, hcp Re and O₂'s fitted energy.", "The CoO in the mixture lies 4 meV per atom below its usual form, which is in space group Fm-3m (COD 1533087).", "The relaxed crystal is itself among the listed phases, one from the Materials Project, and the Materials Project or the COD lists a sample in its space group.", "The magnetic order is undecided, since the lowest states are too close to rank with confidence.", "The gap depends on the order: in r²SCAN+U and on the same k-points, another state, with opposed spins and no net moment, has a gap that is 0.06 eV wider.", "Occupations of the d shells' natural orbitals, out of 1 for each spin, with U = 2.3 eV on Co: Co, majority 1.00, 0.99 × 4 and minority 0.99, 0.98, 0.13, 0.11, 0.07.", "The electrons with a U may settle in several states, and this is the lowest that a search found in this cell.", "The band gap is direct, at the zone-boundary point k = (0.5, 0.5, −0.5). Both edges of the gap belong to the minority spin. The conduction bands are as low at a point near k = (0.35, 0.42, −0.49), to within 0.01 eV. Here k is in the reciprocal axes of the conventional cell.", "The crystal has moments on Re, which has no U, and in our tests on such compounds the gap in r²SCAN+U was typically a third of HSE06's."]}, "run_times": {"relaxation_and_ground_state": ["The learned potential PET-OMat, first guess at the structure, which DFT may not use (25 atoms): 13 s on 4 vCPUs (AMD EPYC).", "r²SCAN+U single point, 24 runs: from 11 s (25 atoms, 50 k-points, light settings) to 2.7 min (50 atoms, 25 k-points, spin-polarised, light settings) on 16 vCPUs (AMD EPYC), summing to 23 min.", "r²SCAN+U single point, 2 runs (25 atoms, 16 k-points, spin-polarised, light settings): 20 to 42 s each on 4 vCPUs (AMD EPYC).", "r²SCAN+U search for the lowest filling of the orbitals, 2 runs (25 atoms, 8 k-points, spin-polarised, light settings): 3.9 to 7.6 min each on 4 vCPUs (AMD EPYC).", "r²SCAN+U relaxation, 3 runs (spin-polarised): from 1.9 min (25 atoms, 60 k-points, 7 steps) to 3.0 min (50 atoms, 32 k-points, 8 steps) on 16 vCPUs (AMD EPYC), summing to 7.6 min.", "r²SCAN+U single point with band energies, 3 runs (25 atoms, spin-polarised): from 23 s (50 k-points, bands at 20 k-points) to 1.7 min (128 k-points, bands at 227 k-points) on 16 vCPUs (AMD EPYC), summing to 3.0 min.", "r²SCAN+U+SOC single point with band energies (25 atoms, 50 k-points, bands at 20 k-points): 11 min on 16 vCPUs (AMD EPYC).", "Together these used 13 vCPU-hours."]}}